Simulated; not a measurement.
{"film": "hydrogenated amorphous silicon carbonitride (SiCN:H) with 21% H", "gas": "CO", "method": "Plane-wave PAW DFT in VASP 6.6.1, at Γ, in fixed periodic cells with one neutral molecule or atom of the gas. The learned potential PET-MAD-S 1.6, with D3, proposed the sites and paths, and chose the optimiser's steps. Any structure here was then relaxed on r²SCAN+rVV10's own forces, with a cutoff of 400 eV and VASP's standard PAW datasets for most non-metals. Those settings also gave the vibrations, and leave multiple bonds such as N₂'s about 1% too long. Energies are single points at those structures, with more accurate datasets and a cutoff of 600 eV, in r²SCAN+rVV10, rev-vdW-DF2, PBE0-D3(BJ) and r²SCAN. The last lacks long-range dispersion, and any of them may prefer another site or path than the first's. Spin is assumed to be absent. Energies have no zero-point or thermal term, unless they say so.", "cells": "The film is modelled by 5 periodic cells, with no surface, which were chosen from 12 for a low energy and a wide gap. Each was built from chosen groups, with no dangling bond, by Wooten, Winer and Weaire's bond switching on our own rough springs, at a chosen 2.35 g/cm³, so its chemistry is assumed, and a deposited film has more defects. The learned potential PET-MAD-S 1.6 then relaxed each, with or without a brief anneal, and kept whichever of 60 or more local disturbances lowered it, and r²SCAN+rVV10 relaxed it to zero stress. Relaxing them broke a few bonds in four of the five, so their gaps may be those of defects. This case tried 5 of them, with their atoms relaxed again in VASP.", "check_against_measurements": "This case has no verdict of its own. r²SCAN+rVV10's medians, with zero-point energy, were compared with measurements by marks that were set beforehand. Plain, melt-quenched amorphous SiO₂ passes, against silica glass. For He, Ne, H₂, O₂, Ar and N₂ the barriers to diffusion are off by 0.11 eV (14%) on average, and the permeabilities, at 200 to 1,000 °C, by a factor of 5. With Kr too, the permeabilities' activation energies are off by 0.16 eV (19%). Ar's barriers are too high, and O₂'s and N₂'s too low. SiO₂ of ordinary density that was built by bond switching is too open: its permeabilities are about 30 times too high, and their activation energies just miss their mark of 25%. A looser set of four barriers to diffusion, whose real films may differ from these cells, is off by 44%, and misses its mark of 35%. He's in amorphous ZrSiO₄ is within 1%, and water's is too low by under 10% in SiO₂ and by about a quarter in porous SiCOH, but H₂'s in hydrogenated carbon is six times too high. Against membranes that probably have pores or defects, with no mark, the activation energies of He and H₂ in SiC:H are six to eight times too high, and in the most methylated SiCOH, He's is about 20% too high and CO₂'s a third of the measured one. So a deposited film may pass a gas far more easily than these cells do.", "known_errors": "These are of the barrier to permeation in r²SCAN+rVV10, with percentages of the values' mean size. A case's cells scatter by 0.42 eV (37%) on average, as a standard deviation, so a median of five is itself rough. In cells of 22 films, nearly all of light elements, eight k-points or single points in a second code (our DFT code) each moved it by under 0.01 eV (under 1%) on average. Relaxing at the final settings moved it by 0.02 eV (1%), mostly through one cell that fell by a fifth. In the learned potential, eight copies of the cell with one molecule lowered it by 0.04 eV (3%) on average, and by up to 0.12 eV, in the 20 that converged. A harder search from another seed gave the same value, to 0.03 eV, in 24 of 28 cells, a lower one in two, a higher one in one, and no path in one. ", "film_alone": {"atoms_in_a_cell": {"Si": 46, "N": 32, "C": 26, "H": 28}, "density_g_per_cm3": 2.45, "median_gap_at_Γ_eV": {"r²SCAN+rVV10": 1.91, "rev-vdW-DF2": 1.65, "PBE0-D3(BJ)": 3.42, "r²SCAN": 1.92}}, "definitions": "A cell's path is the lowest that was found on which the gas can go on without end, in any one direction, through the periodic film. A window is a narrow place between two voids, and a top is a maximum of the energy along a path. The barrier to permeation is the highest top's energy minus the free gas's, and is negative where the whole path lies below that. The barrier to diffusion is that top's energy minus the cell's lowest site's, for a gas that has come to equilibrium among the sites. The gas has to stay whole, with no new covalent bond, though it may bind to a metal's ion, and H₂O, NH₃, HF and H₂ to any cation. Nothing here includes pinholes, cracks, grain boundaries, pores wider than a cell or transport after a reaction, any of which can carry far more in a real film. The potential searched the windows, dropping any hop in which the gas reacts, and it alone shows that a path joins up. DFT converged those of its tops that could be the highest, and their rivals, and then relaxed to both sides of the highest. A ring is a loop of the film's bonds at that top. The gas is followed in straight lines from the top to the minima on both sides, and may cross the smallest ring well before or after the top, which counts only if that ring is still whole. A larger ring is also named if one was found around the gas at the top. A top's lowest vibration is taken for the one along the path, and is left out. The gas's vibrations are harmonic, with the film held. One whose force constant is negative or under 0.05 eV/Å² is listed as soft, and is raised to that wherever it's used. The film's strain energy is that of its atoms as they stand, with the gas taken away, minus the relaxed film's. Two of the film's atoms count as bonded up to 0.33 Å beyond their covalent radii's sum, but not a metal to a metal, Si or Ge, nor two cations that only share an edge. A bond is listed as broken or made only if their distance also changes by more than 0.5 Å.", "cells_with_a_value": 3, "doubts": ["Some of these results are doubtful; see the notes after them."], "median_barrier_to_permeation_eV": {"r²SCAN+rVV10": 1.38, "rev-vdW-DF2": 1.51, "PBE0-D3(BJ)": 1.25, "r²SCAN": 1.68}, "methods_with_dispersion_agree_on_that": {"on_the_sign": true, "spread_eV": 0.26, "as_a_percent_of_r²SCAN+rVV10's": 19}, "median_barrier_to_diffusion_eV": {"r²SCAN+rVV10": 1.7, "rev-vdW-DF2": 1.82, "PBE0-D3(BJ)": 1.58, "r²SCAN": 1.73}, "r²SCAN+rVV10's_medians_with_the_gas's_zero-point_energy_eV": {"permeation": 1.45, "diffusion": 1.75}, "rough_permeability": {"about": "By transition-state theory at each cell's highest top alone: (kT/h) × (q_top/q_gas) × exp(−E/kT) × L²/(3V) ÷ RT. E is the barrier to permeation with no zero-point energy, L the path's repeat and V the cell's volume. q_top is the partition function of the gas's vibrations there, less the lowest, and q_gas the free ideal gas's in a unit volume, both from the bottoms of their wells. Every method takes r²SCAN+rVV10's vibrations. For a dilute gas, the flux through a film is this times the difference in pressure, divided by the thickness. It leaves out other paths and tops, tunnelling, the film's own motion and any change in the film on heating. It's therefore uncertain by a power of ten at best, and by many where the barrier is high, the film is cold or the cells differ.", "median_log10_of_mol_per_m_s_Pa": {"25 °C": {"r²SCAN+rVV10": -40.3, "rev-vdW-DF2": -42.4, "PBE0-D3(BJ)": -38.0, "r²SCAN": -45.2}, "200 °C": {"r²SCAN+rVV10": -31.3, "rev-vdW-DF2": -32.6, "PBE0-D3(BJ)": -29.9, "r²SCAN": -34.4}, "400 °C": {"r²SCAN+rVV10": -26.6, "rev-vdW-DF2": -27.6, "PBE0-D3(BJ)": -25.7, "r²SCAN": -28.9}}, "r²SCAN+rVV10's_in_each_cell": {"25 °C": [-51.9, -40.3, -24.2], "200 °C": [-38.5, -31.3, -20.8], "400 °C": [-31.7, -26.6, -19.1]}}, "by_cell": {"cell 1": {"search": "The potential tried 71 windows and relaxed 40 hops among 29 sites, in 24,878 force calls. The path repeats after 11.3 Å. DFT was run at 3 of its 8 tops, and at 1 of rival paths.", "highest_top": {"energy_above_the_free_gas_eV": {"r²SCAN+rVV10": 2.09, "rev-vdW-DF2": 2.27, "PBE0-D3(BJ)": 1.94, "r²SCAN": 2.36}, "r²SCAN+rVV10": {"it_is": "a converged saddle", "zero-point_energy_above_the_free_gas's_eV": 0.06, "gas's_wavenumbers_per_cm": [190, 220, 240, 380, 2080], "gas's_bonds_Å": [1.146], "nearest_contacts_Å": "O···H 1.93, C···H 1.94, O···H 2.01, O···H 2.09, C···H 2.14, C···H 2.25", "gas's_Bader_charge": -0.11, "from_its_centre_to_the_untouched_film's_nearest_atom_Å": 1.4, "film's_largest_move_Å": "H 0.84", "film's_strain_energy_eV": 0.86, "film's_bonds_changed": "none", "gas's_atoms_from_its_centre_Å": "O -0.31 -0.38 0.01; C 0.42 0.50 -0.01", "film's_atoms_within_4_Å_of_that_centre": "H 0.36 0.08 1.89; H -0.55 -0.29 -1.98; H -1.88 0.20 0.97; H -0.56 1.43 -1.67; H -0.71 -1.80 -1.48; H 2.47 -0.44 0.06; C -0.62 0.67 -2.46; H -0.77 -2.24 1.39; C 2.52 -1.51 -0.20; N -2.49 0.94 1.30; C 0.13 -2.45 -1.70; Si 0.37 1.25 2.72; Si 1.84 -1.83 -1.99; C -0.08 -3.08 1.29; H 2.41 1.72 -1.64; Si 1.82 -2.75 1.09; Si 1.01 0.83 -3.36; N 0.22 2.90 2.16; Si 0.07 -3.74 -0.39; N 2.06 -0.58 -3.16; Si -3.27 2.02 0.16; H 3.45 1.29 1.21; Si -2.39 0.85 -2.97"}}, "barrier_to_diffusion_eV": {"r²SCAN+rVV10": 1.99, "rev-vdW-DF2": 2.08, "PBE0-D3(BJ)": 1.88, "r²SCAN": 1.95}, "the_step_across_that_top_in_r²SCAN+rVV10": {"gas's_move_Å": 5.5, "film's_largest_move_Å": 0.3, "smallest_ring_found_that_the_gas_passes_through": "Si₉C₄N₅", "top_above_the_minima_on_its_two_sides,_at_the_relaxations'_settings_eV": [1.43, 1.96]}}, "cell 3": {"search": "The potential tried 72 windows and relaxed 33 hops among 33 sites, in 27,323 force calls. The path repeats after 10.7 Å. DFT was run at 2 of its 5 tops, and at 1 of rival paths.", "highest_top": {"energy_above_the_free_gas_eV": {"r²SCAN+rVV10": 1.38, "rev-vdW-DF2": 1.51, "PBE0-D3(BJ)": 1.25, "r²SCAN": 1.68}, "r²SCAN+rVV10": {"it_is": "a converged saddle", "zero-point_energy_above_the_free_gas's_eV": 0.06, "gas's_wavenumbers_per_cm": [230, 240, 290, 350, 2110], "gas's_bonds_Å": [1.142], "nearest_contacts_Å": "C···H 1.96, O···H 2.34, O···H 2.39, C···H 2.42, C···N 2.51, O···N 2.58", "gas's_Bader_charge": -0.12, "from_its_centre_to_the_untouched_film's_nearest_atom_Å": 1.66, "film's_largest_move_Å": "H 1.47", "film's_strain_energy_eV": 0.38, "film's_bonds_changed": "none", "gas's_atoms_from_its_centre_Å": "O -0.42 0.02 -0.25; C 0.56 -0.03 0.33", "film's_atoms_within_4_Å_of_that_centre": "H 1.63 -0.07 -1.32; H -0.74 0.47 2.30; H -1.55 2.06 0.03; N 1.32 -0.53 -2.17; H 0.99 2.26 -0.85; N 1.06 2.42 0.15; Si -0.52 2.49 0.99; N -2.11 -0.99 1.43; H -2.32 -0.76 -1.48; C -0.34 1.46 2.50; N -0.05 -2.82 -0.80; H -2.55 -0.08 1.52; Si 1.23 -2.24 -1.88; Si 0.35 -3.07 0.91; N 1.53 -2.16 1.90; C -2.73 -1.76 -1.35; H 3.46 -0.62 0.95; Si 1.49 1.41 3.16; Si -3.16 -2.02 0.41; H -0.53 -1.13 -3.60; H 3.18 1.51 -1.48; N -0.88 -3.09 2.08; Si -1.74 -1.87 2.86; Si -1.56 -3.12 -1.70; Si 3.12 -2.05 1.14; C 2.90 -2.59 -0.87; Si 2.02 0.40 -3.43"}}, "barrier_to_diffusion_eV": {"r²SCAN+rVV10": 1.7, "rev-vdW-DF2": 1.82, "PBE0-D3(BJ)": 1.58, "r²SCAN": 1.73}}, "cell 5": {"search": "The potential tried 71 windows and relaxed 17 hops among 32 sites, in 17,170 force calls. The path repeats after 11.3 Å. DFT was run at 3 of its 7 tops, and at 0 of rival paths.", "highest_top": {"energy_above_the_free_gas_eV": {"r²SCAN+rVV10": 0.49, "rev-vdW-DF2": 0.58, "PBE0-D3(BJ)": 0.44, "r²SCAN": 0.77}, "r²SCAN+rVV10": {"it_is": "a converged saddle", "zero-point_energy_above_the_free_gas's_eV": 0.04, "gas's_wavenumbers_per_cm": [80, 170, 190, 290, 2130], "gas's_bonds_Å": [1.141], "nearest_contacts_Å": "O···H 2.07, O···H 2.38, O···H 2.57, C···N 2.60, C···H 2.64, C···H 2.75", "gas's_Bader_charge": -0.07, "from_its_centre_to_the_untouched_film's_nearest_atom_Å": 1.87, "film's_largest_move_Å": "H 0.59", "film's_strain_energy_eV": 0.3, "film's_bonds_changed": "none", "gas's_atoms_from_its_centre_Å": "O -0.42 -0.05 0.24; C 0.56 0.06 -0.33", "film's_atoms_within_4_Å_of_that_centre": "H 0.07 -0.13 2.25; H -1.78 0.56 -1.61; N -1.05 1.07 -2.09; H 1.65 2.11 0.94; C 0.60 -0.96 2.71; H -1.81 -1.80 1.51; N 1.27 -2.71 0.22; Si 1.87 -1.91 1.68; H 1.13 0.43 -3.00; Si -0.81 2.73 -1.82; C -1.74 -2.74 0.95; Si -0.27 0.43 -3.46; H 3.12 -1.08 1.17; N -3.03 -1.11 -1.48; Si -0.11 -3.59 0.76; H 1.22 -0.52 3.51; C -0.14 3.82 -0.40; Si -2.72 -2.70 -0.66; Si 1.56 3.56 0.61; H 2.97 -0.91 -2.43; H -3.78 1.16 -0.43"}}, "barrier_to_diffusion_eV": {"r²SCAN+rVV10": 0.86, "rev-vdW-DF2": 0.92, "PBE0-D3(BJ)": 0.83, "r²SCAN": 0.87}, "the_step_across_that_top_in_r²SCAN+rVV10": {"gas's_move_Å": 6.1, "film's_largest_move_Å": 0.1, "smallest_ring_found_that_the_gas_passes_through": "Si₁₀C₆N₄", "larger_ring_found_around_the_gas_at_the_top": "Si₁₁C₇N₄", "top_above_the_minima_on_its_two_sides,_at_the_relaxations'_settings_eV": [0.53, 0.67]}}}, "notes_on_the_results": {"doubts": ["The gas broke up or bonded to the film in 180 of the learned potential's 874 relaxations to a site, and in r²SCAN+rVV10's runs at 1 of 25 sites and tops. Those runs are left out. Many starts force it into tight places, so that share isn't a likelihood. Such a reaction could hold it more tightly, or carry it through in another form. A path also has to go round any hop in which it reacts, which can make the barrier far higher.", "There is no value in cells 2 and 4. The learned potential found no endless path on which the gas that it was shown stays whole, so DFT had none to try.", "A cell with no path may be one of the higher ones, which would leave the medians too low.", "In r²SCAN+rVV10 the gas reacts with the film on its way down from cell 3's highest top. That top is still counted, but the gas wouldn't stay whole on that path.", "At cell 5's lowest site, the film has settled 0.32 eV below its first form, even with the gas taken out, so that energy counts from the settled film."]}, "run_times": ["r²SCAN+rVV10 relaxation and vibrations of the free gas, in VASP (2 atoms): 667 s on 16 vCPUs (AMD EPYC).", "single points in r²SCAN+rVV10, then rev-vdW-DF2, then r²SCAN, then PBE0-D3(BJ), in VASP, 16 runs (2 to 134 atoms): 187 to 1,868 s each on 16 vCPUs (AMD EPYC, Intel Xeon).", "r²SCAN+rVV10 relaxation of the film alone, in VASP, 7 runs (132 atoms): 200 to 448 s each on 16 vCPUs (AMD EPYC).", "the search for sites and paths with the learned potential PET-MAD-S 1.6, 5 runs (134 atoms): 1,213 to 3,550 s each on 16 vCPUs (AMD EPYC, Intel Xeon).", "r²SCAN+rVV10 relaxation of the gas at a site, in VASP, 15 runs (134 atoms): 119 to 595 s each on 16 vCPUs (AMD EPYC, Intel Xeon).", "r²SCAN+rVV10 search for the saddle at a top, in VASP, 10 runs (134 atoms): 442 to 1,621 s each on 16 vCPUs (AMD EPYC, Intel Xeon).", "r²SCAN+rVV10 relaxations from both sides of the highest top, in VASP, 3 runs (134 atoms): 1,194 to 1,946 s each on 16 vCPUs (AMD EPYC, Intel Xeon).", "single points in r²SCAN+rVV10, in VASP, 8 runs (132 atoms): 180 to 342 s each on 16 vCPUs (AMD EPYC).", "r²SCAN+rVV10 vibrations of the gas in the held film, in VASP, 8 runs (134 atoms): 538 to 1,187 s each on 16 vCPUs (AMD EPYC, Intel Xeon)."]}